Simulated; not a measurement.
{"material": "amorphous Si₈₂H₁₈ at 2.229 g/cm³", "nominal_atomic_percent": {"H": 18.0, "Si": 82.0}, "how_its_cells_were_made": "Learned potentials (NEPs) cooled 6 melts of about 111 atoms (starting temperature 1900 to 2100 K) at 4.7 to 290 K/ps, at the stated density. Of several coolings of each, the amorphous one of lowest energy was annealed by the learned potential PET-MAD. The amorphous ones were 4 from NEP89 and 2 from the NEP fitted to PBEsol. VASP, in r²SCAN+rVV10 without spin, then relaxed each glass's atoms at 0 K. Springs hindered gas molecules from forming while it was hot. The density is an input. So fast a quench leaves far more dangling bonds than a real film has, and the composition may really crystallise or unmix.", "cells": 6, "density": {"method": "It's an input.", "g_per_cm3": 2.23}, "pressure": {"method": "The static pressure at that density, in r²SCAN+rVV10 by our DFT code.", "known_error": "It was within 1.5 GPa of VASP's in 19 films. It depends on the quench, and isn't a prediction of a deposited film's stress.", "gpa": 2.7}, "thermal_conductivity": {"method": "Calculated by the harmonic theory of Allen and Feldman, in r²SCAN+rVV10 without spin, by our plane-wave PAW DFT code. That relaxed each cell's atoms again at its volume, to 0.003 eV/Å, and found its force constants by perturbation theory, at 500 eV and the k-point (¼, ¼, ¼). They were interpolated to 4×4×4 wavevectors, with the long-ranged forces of the Born charges. Those forces are left out in cells 1, 3 and 5, where the filled and empty levels at that k-point, which may be a defect's, lie within 0.5 eV, and the levels there are smeared by 0.05 eV. A mode's diffusivity sums its couplings to the others by the heat flux, and we gave that sum's delta function a Gaussian's standard deviation of 1.1 to 1.2 meV, which is four spacings of the lower half of the modes. The modes have Bose–Einstein statistics, and the structure is frozen at every temperature. Anharmonicity, the long free paths of sound waves, any electrons' heat and a film's interfaces are left out.", "known_error": "It failed its check, and can read far too low. For 17 films of silicon nitride, silicon and carbon at room temperature, it gave a median 0.7 of the measured value, and 0.4 to 1.0 for eight in ten. It told them apart no better than one constant does. Hydrogenated silicon came out at a third of the measured value, and a bulk diamond-like carbon at under a tenth. Three carbon films read 0.8 to 1.5 at room temperature, and 0.4 to 0.9 at 100 K.", "numerical_tests": "In tests on ten networks' cells, more k-points moved the value at 300 K by 1% or less, and the Born charges' forces by up to 3%. Twice the atoms raised silicon's by 11%. VASP's force constants, with our own sum, agreed within about 1% in one cell.", "cautions": ["Some of these results are doubtful; see the notes after them."], "at_300_k_w_per_m_k": 0.646, "its_standard_error_over_the_cells": 0.01, "by_cell_at_300_k_w_per_m_k": {"1": 0.651, "2": 0.62, "3": 0.678, "4": 0.606, "5": 0.655, "6": 0.667}, "thermal_diffusivity_at_300_k_mm2_per_s": 0.373, "by_temperature_w_per_m_k": {"100 K": 0.391, "150 K": 0.508, "200 K": 0.577, "250 K": 0.62, "300 K": 0.646, "400 K": 0.676, "500 K": 0.692, "600 K": 0.701}, "notes_on_the_results": {"cautions": ["In every cell, halving or doubling the Gaussian changes the value at 100 K by 10 to 15%."]}}, "minimum_thermal_conductivity": {"method": "Cahill and Pohl's formula, for comparison, with the speeds of sound from Voigt's averages of VASP's r²SCAN+rVV10 elastic constants. For those a learned potential proposed how the ions follow a strain.", "known_error": "For 17 films, the value at 300 K was a median 0.75 of the measured one, and 0.55 to 1.5 for eight in ten. It told them apart no better than one constant does.", "longitudinal_and_transverse_speeds_km_per_s": [7.44, 4.26], "at_300_k_w_per_m_k": 1.1, "at_high_temperature_w_per_m_k": 1.3}, "thermodynamics": {"method": "Our harmonic sums over the same r²SCAN+rVV10 modes of our DFT code, at constant volume.", "known_error": "They weren't checked against measurements. They leave out anharmonicity, expansion, the glass transition and the configurational entropy.", "heat_capacity_j_per_g_k": {"100 K": 0.304, "150 K": 0.473, "200 K": 0.608, "250 K": 0.706, "300 K": 0.777, "400 K": 0.865, "500 K": 0.916, "600 K": 0.949}, "vibrational_entropy_at_300_k_j_per_k_and_mole_of_atoms": 18.0, "zero_point_energy_mev_per_atom": 85.7}, "vibrations": {"method": "Our sums over the same harmonic r²SCAN+rVV10 modes and Allen–Feldman diffusivities of our DFT code, with the cells pooled. A participation ratio is 1 where all atoms share a mode's energy equally.", "known_error": "They weren't checked against measurements. In four cells of various glasses, VASP's wavenumbers agreed within about 5 cm⁻¹ (root mean square). So small a cell describes the lowest band poorly, and overstates a localised mode's participation ratio.", "columns": ["per cent of the modes", "their mean diffusivity in mm²/s", "per cent of the conductivity at 300 K", "their mean participation ratio at Γ", "per cent of the infrared intensity at Γ, by the Born charges of cells 2, 4 and 6"], "by_wavenumber_per_cm": {"0 to 100": [4.7, 1.184, 20.4, 0.42, 0.9], "100 to 200": [24.2, 0.506, 43.6, 0.48, 2.4], "200 to 300": [9.0, 0.499, 14.7, 0.37, 1.9], "300 to 400": [12.7, 0.321, 12.1, 0.4, 2.3], "400 to 500": [22.3, 0.133, 7.6, 0.34, 4.7], "500 to 600": [12.5, 0.047, 1.3, 0.16, 13.0], "600 to 700": [6.0, 0.032, 0.3, 0.04, 33.9], "700 to 800": [1.9, 0.009, 0.0, 0.02, 10.3], "800 to 900": [0.4, 0.0, 0.0, 0.02, 2.3], "900 to 1000": [0.2, 0.001, 0.0, 0.02, 0.1], "1900 to 2000": [0.1, 0.0, 0.0, 0.01, 0.0], "2000 to 2100": [1.1, 0.002, 0.0, 0.01, 7.6], "2100 to 2200": [4.0, 0.003, 0.0, 0.02, 16.4], "2200 to 2300": [0.4, 0.003, 0.0, 0.02, 0.7]}}, "dielectric_response": {"method": "Perturbation theory in r²SCAN+rVV10 by our DFT code, on a shifted 2×2×2 mesh, with the ions' part from the harmonic modes at Γ. One soft mode can dominate that part in a cell, so these are medians over cells 2, 4 and 6.", "known_error": "These weren't checked against measurements, and defect levels in a quenched cell's gap can inflate them. In 16 cells the electronic constant was a median 7% above that of a method in VASP, and the static one 11%.", "electronic_dielectric_constant": 14.4, "static_dielectric_constant": 15.8, "mean_born_charges_e": {"H": -0.68, "Si": 0.15}}, "run_times": ["r²SCAN+rVV10 relaxation, perturbation theory and Allen–Feldman sums in our DFT code, 3 runs (111 to 112 atoms): 1,256 to 1,656 s each on 16 vCPUs (AMD EPYC).", "r²SCAN+rVV10 relaxation, perturbation theory with a field and Allen–Feldman sums in our DFT code, 3 runs (111 to 112 atoms): 1,430 to 1,736 s each on 16 vCPUs (AMD EPYC)."]}